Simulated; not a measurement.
{"formula": "NiPd", "space_group": "Cmcm", "property": "magnetocrystalline anisotropy and orbital moments", "method": {"name": "r²SCAN with spin–orbit coupling, in the projected form, by second variation, summed by tetrahedra", "program": "dft", "known_error": "On 20 ferromagnetic metals in our tests, given their measured structures and orders, it had the measured easy direction for 16 and the anisotropy constant within a factor of two for 10, but another order can reverse its sign. r²SCAN has no unique form for spins that can tilt. On 60 random magnets with small cells, in the DFT code but with smearing, older PAW data and coarser k-meshes, the spin–orbit part in its multicollinear form, which we trust less, differed from the projected form's by a median of 21%, and had the other sign for 6. In the projected form, second variation came within 10% of self-consistent runs for 56 of the 58 of those that had both."}, "notes": ["The anisotropy is for 0 K, and includes the dipolar energy. We haven't tested the orbital moments against measurements.", "The remaining notes are on the crystal's structure and ground state.", "r²SCAN can give a metal moments that are too large, or that the real one lacks, and can choose the wrong order."], "caution": "Some of these results are doubtful; see the notes after them.", "structure": {"cell": {"a": 2.653, "b": 9.698, "c": 4.025}, "sites": [["Ni", "4c", 0, 0.0641, 0.25], ["Pd", "4c", 0, 0.3292, 0.25]], "relaxed_in": "r²SCAN", "starting_structure": "a calculated one from the Alexandria database"}, "values": {"anisotropy_constant_MJ_per_m3": 0.07, "anisotropy_energy_meV_per_magnetic_atom": 0.011, "easy_axis": "c", "hard_axis": "b", "direction_is_clear_of_the_k_point_error": false, "spin_magnetisation_T": 0.51, "orbital_moments_μB": {"spins along c": {"Ni": 0.079, "Pd": 0.031}, "spins along a": {"Ni": 0.072, "Pd": 0.039}}}, "ground_state": {"method": "r²SCAN", "program": "dft", "energy_above_hull_meV_per_atom": 87, "magnetic_order": "ferromagnetic"}, "notes_on_the_results": {"notes": ["Spin–orbit coupling is added to the collinear state by second variation. In r²SCAN the spin moments within atomic spheres are Ni 0.96, Pd 0.25 μB.", "The easiest direction comes out as c. Spins along a cost 0.011 meV per magnetic atom more, and along b, the hardest, 0.168. The barrier between the first two is K = 0.070 MJ/m³, to within about 0.306 from the k-points and how they are summed. K is too near its error, so which direction is easier isn't settled.", "In meV per magnetic atom, the energy along a less that along c is made of −0.089 from spin–orbit coupling in second variation with smearing, +0.099 from removing the smearing and +0.001 from the dipolar fields between the atoms (without a sample's shape). Half the change in each element's spin–orbit energy is Ni +0.140, Pd −0.244. That splits what two elements cause together equally between them, and would add up to the first part if second order were exact. The shares leave out what removing the smearing adds, so they are at best a rough guide to which element causes the anisotropy.", "Orbital moments are means over a site's atoms, projected on orthogonalised (Löwdin) atomic orbitals, in second variation, and positive where parallel to the atom's spin.", "The anisotropy field 2|K|/M would be 0.346 T and the hardness 0.58, but no field, magnetic hardness or energy product is given as a value, since K's sign isn't settled.", "The dipolar part is summed over the spin density of the run without spin–orbit coupling. It leaves out each atom's field on itself, taking an atom to be all the points that lie nearest to it.", "In its projected form, r²SCAN sees the spin density only along the direction that is being tested, so a tilt of the spins away from that direction has no exchange field.", "The finest k-mesh has 20,250 points. The directions' energies are summed on it by tetrahedra, which have no smearing but converge more slowly with the k-mesh. The density, the spin and orbital moments and the elements' shares have a Gaussian smearing of 0.1 eV. The PAW data and the cutoff, of 528 eV, are the defaults of the DFT code.", "The remaining notes are on the crystal's structure and ground state.", "Another structure of this formula, one from the Materials Project in space group R-3m, lies 38 meV per atom below the crystal."]}, "run_times": {"this_property": ["r²SCAN single point (4 atoms, 750 k-points, spin-polarised): 20 s on 4 vCPUs (Intel Xeon).", "NumPy and SciPy, dipolar sum over the spin density: 1 s on 4 vCPUs (Intel Xeon).", "r²SCAN single point with force-theorem magnetic anisotropy, continued from the converged state, 2 runs (4 atoms, 750 k-points, spin-polarised): 2.0 min (6,000-point k-mesh for the non-self-consistent bands) and 4.1 min (20,250-point k-mesh for the non-self-consistent bands) on 4 vCPUs (Intel Xeon).", "Together these used 26 vCPU-minutes."]}}